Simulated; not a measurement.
{"formula": "Bi2CuTaO6", "space_group": "P2_1/c", "property": "relaxed structure and formation energy", "method": {"name": "r²SCAN", "program": "dft", "known_error": "On oxides and halides in our tests, it missed measured formation enthalpies by 0.07 eV per atom and volumes by 1% on average. Its competing phases and elements may have used any of our builds. Put on one zero, their energies agreed within 0.13 meV per atom in nine of ten, but about one magnetic run in fifty ended in another state."}, "notes": ["The values with spin–orbit coupling rest on a further run, with no atom moved. All the others leave it out. In our tests on four compounds of Pb, formation energies lay 0.12 eV per atom below measured enthalpies on average without the coupling, and 0.03 below with it.", "The hull is built from a list of measured and predicted phases of these elements, in the same method. Most of those were relaxed by a learned potential and then loosely by DFT, which in a few left the potential's cell as it was.", "In our tests the cohesive energies of 22 transition metals missed by 0.4 eV per atom on average, and a compound carries its elements' errors in proportion.", "Without spin–orbit coupling, which lowers free atoms of Tl, Pb, Bi and Po, the cohesive energy is too high.", "A label such as O1 counts that element's sites, in the structure's order.", "Our list of phases has no other structure of this formula, so none was compared.", "r²SCAN binds monovalent Cu in oxides too weakly against divalent Cu and the metal, by about 0.1 eV for each Cu atom in our test against measurement. So it makes Cu₂O unstable against CuO and Cu, though the real one is stable.", "r²SCAN puts Cu's and Ag's filled d levels too high, so such a compound's gap is typically 0.8 to 1.5 eV too narrow, and can close.", "With spin–orbit coupling a gap in r²SCAN is usually too narrow, so it needn't be nearer the real one than the gap without."], "structure": {"cell": {"a": 5.682, "b": 4.985, "c": 11.246, "beta": 118.74}, "sites": [["Bi", "4e", 0.2028, 0.0378, 0.7065], ["Cu", "2a", 0, 0, 0], ["Ta", "2d", 0.5, 0, 0.5], ["O", "4e", 0.1705, 0.2186, 0.4544], ["O", "4e", 0.2628, 0.7295, 0.8471], ["O", "4e", 0.4222, 0.7114, 0.1306]], "relaxed_in": "r²SCAN", "before_relaxation": {"source": "a calculated one from the Alexandria database", "space_group": "P2_1/c", "cell": {"a": 5.735, "b": 5.169, "c": 11.317, "beta": 119.42}, "sites": [["Bi", "4e", 0.2025, 0.0194, 0.7044], ["Cu", "2a", 0, 0, 0], ["Ta", "2d", 0.5, 0, 0.5], ["O", "4e", 0.1878, 0.2155, 0.4785], ["O", "4e", 0.2302, 0.7158, 0.8471], ["O", "4e", 0.4565, 0.7149, 0.1383]]}}, "values": {"formation_energy_eV_per_atom": -1.762, "energy_above_hull_meV_per_atom": 101, "cohesive_energy_eV_per_atom": 5.11, "band_gap_eV": 1.63, "gap_is_direct": false, "least_direct_gap_eV": 1.9, "density_g_per_cm3": 9.02, "volume_Å3_per_atom": 13.96, "magnetic_order": "none", "formation_energy_with_spin_orbit_eV_per_atom": -1.666, "band_gap_with_spin_orbit_eV": 1.3, "least_direct_gap_with_spin_orbit_eV": 1.3, "dimensions_of_bonding": 3, "is_polar": false, "nearest_neighbours_Å": {"Cu–O": 1.91, "Ta–O": 1.96, "Bi–O": 2.11}, "neighbours": {"Bi": "6 O at 2.11 to 2.89 Å and 1 Cu at 3.07 Å [1 more O at 3.13 Å]", "Cu": "4 O (2 at 1.91 and 2 at 2.57 Å, the nearest two 180° apart) and 2 Bi at 3.07 Å [CuO₄, flat, with angles of 84, 96 and 180°; 2 more O at 3.08 Å]", "Ta": "6 O (2 at 1.96, 2 at 2.01 and 2 at 2.02 Å) [TaO₆ octahedron, angles 86 to 94°]", "O1": "1 Cu at 1.91 Å, 1 Ta at 2.01 Å (Cu–O–Ta 149°) and 2 Bi at 2.39 and 2.89 Å", "O2": "1 Ta at 1.96 Å and 2 Bi at 2.11 and 2.60 Å", "O3": "1 Ta at 2.02 Å, 2 Bi at 2.20 and 2.39 Å and 1 Cu at 2.57 Å"}, "shortest_distances_of_other_pairs_Å": {"Bi–Ta": 3.47, "Cu–Ta": 3.78, "Bi–Bi": 3.83}, "lowest_mixture_of_other_formulas": [{"formula": "BiTaO4", "space_group": "Pnna", "share_of_atoms": 0.6, "formation_energy_eV_per_atom": -2.427, "structure_is_from": "the Materials Project"}, {"formula": "Bi2CuO4", "space_group": "P4/ncc", "share_of_atoms": 0.35, "formation_energy_eV_per_atom": -1.162, "structure_is_from": "the Materials Project"}, {"formula": "Cu", "share_of_atoms": 0.05}], "energy_above_that_mixture_meV_per_atom": 101}, "notes_on_the_results": {"notes": ["DFT reaches this structure both by itself and after a learned potential has taken the relaxation's first steps. No distortion of lower symmetry was looked for, except any that an order of spins or orbitals brings, so the crystal may be unstable against one.", "Through its 6 O, Bi shares edges with 1 Bi, 1 Cu and 2 Ta, and corners with 4 Bi (Bi–O–Bi 108 to 117°), 2 Cu and 2 Ta. Through its 4 O, Cu shares edges with 2 Bi, and corners with 4 Bi and 4 Ta. Through its 6 O, Ta shares edges with 4 Bi, and corners with 4 Bi and 4 Cu.", "The formation energy is relative to rhombohedral Bi, fcc Cu, bcc Ta and O₂ molecules.", "No moments survive from a start with parallel spins.", "The band gap is indirect, from the zone-boundary point k = (0.5, 0, 0) to Γ. The least direct gap lies at the zone-boundary point k = (0.5, 0, 0). Here k is in the reciprocal axes of the conventional cell."]}, "run_times": {"relaxation_and_ground_state": ["The learned potential PET-MAD, first guess at the structure, which DFT may not use (20 atoms): 11 s on 4 vCPUs (Intel Xeon).", "r²SCAN single point, 3 runs (20 atoms): from 10 s (24 k-points) to 27 s (36 k-points, spin-polarised) on 4 vCPUs (AMD EPYC), summing to 58 s.", "r²SCAN single point (20 atoms, 144 k-points): 9 s on 16 vCPUs (AMD EPYC).", "r²SCAN relaxation, 2 runs (20 atoms): 9 s (24 k-points, 7 steps) and 16 s (36 k-points, 8 steps) on 16 vCPUs (AMD EPYC).", "r²SCAN single point with band energies, 2 runs (20 atoms, 36 k-points): 8 s (bands at 29 k-points) and 14 s (bands at 93 k-points) on 16 vCPUs (AMD EPYC).", "r²SCAN+SOC single point with band energies, 2 runs (20 atoms, 24 k-points): 14 s (with a search for the band edges over many further k-points) and 17 s (bands at 13 k-points) on 16 vCPUs (AMD EPYC).", "Together these used 28 vCPU-minutes."]}}